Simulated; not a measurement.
{"formula": "C3H4KN7O", "space_group": "P2_1", "property": "dielectric response", "method": {"name": "r²SCAN perturbation theory for the field, and r²SCAN+rVV10 finite displacements for the vibrations, at 0 K", "program": "dft"}, "notes": ["Harmonic stretches of bonds to H lie several per cent above the real ones.", "Any group that turns in the real crystal, and would add to the static permittivity, is held here in one orientation.", "The indices and the reflectance, at normal incidence, hold well below the gap and above the vibrations, and the polarisability is by Clausius and Mossotti's relation. A single permittivity is a mean over directions, and the single index and the reflectance follow from the mean electronic permittivity. The principal indices are listed lowest first, and the birefringence is their spread.", "Tensors have x along a and y in the plane of a and b, and a Born tensor is that of the atom at its site's listed position, with a row for each direction of the field. An element's sites are numbered in the structure's order.", "The listed frequencies are harmonic, at Γ and transverse, with each degenerate set given once. Stability away from Γ wasn't calculated.", "The static permittivity is for a cell that keeps its shape, so it leaves out any part from a piezoelectric strain.", "The remaining notes are on the crystal's structure and ground state.", "The gap in r²SCAN+rVV10 is typically 20 to 30% too narrow, by our tests."], "values": {"static_permittivity": 4.36, "electronic_permittivity": 2.65, "ionic_permittivity": 1.72, "refractive_index": 1.63, "principal_refractive_indices": [1.447, 1.638, 1.779], "birefringence": 0.332, "reflectance_below_the_gap": 0.057, "electronic_polarisability_Å3_per_formula_unit": 14.3, "static_permittivity_tensor": [[3.8, 0, 0.47], [0, 4.67, 0], [0.47, 0, 4.62]], "electronic_permittivity_tensor": [[2.24, 0, 0.37], [0, 2.68, 0], [0.37, 0, 3.02]], "born_charges_e": [{"site": "K", "mean": 1.21, "tensor": [[1.12, 0.02, 0.01], [-0.01, 1.36, 0.04], [0.02, 0.1, 1.16]]}, {"site": "C1", "mean": 0.27, "tensor": [[0.24, -0.04, 0.04], [-0.04, 0.23, -0.03], [0.1, -0.08, 0.35]]}, {"site": "C2", "mean": 0.29, "tensor": [[0.09, -0.07, 0.08], [-0.03, 0.35, -0.19], [0.06, -0.25, 0.44]]}, {"site": "C3", "mean": 0.51, "tensor": [[0.31, -0.15, 0.22], [-0.17, 0.62, -0.18], [0.23, -0.27, 0.6]]}, {"site": "O", "mean": -1.21, "tensor": [[-0.87, -0.09, -0.07], [-0.08, -1.43, -0.32], [0.07, -0.37, -1.34]]}, {"site": "N1", "mean": -0.42, "tensor": [[-0.3, 0.14, -0.23], [0.16, 0.03, 0.2], [-0.36, 0.09, -1.0]]}, {"site": "N2", "mean": -0.35, "tensor": [[-0.33, -0.16, -0.16], [-0.17, -0.45, -0.45], [-0.13, -0.32, -0.27]]}, {"site": "N3", "mean": -0.51, "tensor": [[-0.32, -0.01, -0.02], [-0.09, -0.53, -0.33], [-0.11, -0.09, -0.68]]}, {"site": "N4", "mean": -0.46, "tensor": [[-0.29, 0.06, 0.04], [0.29, -0.85, -0.04], [0.15, -0.3, -0.24]]}, {"site": "N5", "mean": -0.68, "tensor": [[-0.35, 0.06, -0.5], [0.09, -0.18, 0.26], [-0.47, 0.1, -1.53]]}, {"site": "N6", "mean": -0.74, "tensor": [[-0.58, 0.04, -0.15], [0.07, -0.82, -0.07], [-0.18, 0.03, -0.83]]}, {"site": "N7", "mean": -0.41, "tensor": [[-0.33, -0.13, 0.06], [0.08, -0.77, -0.07], [0.11, -0.49, -0.12]]}, {"site": "H1", "mean": 0.97, "tensor": [[0.57, -0.31, 0.64], [-0.17, 0.31, -0.4], [0.6, -0.66, 2.04]]}, {"site": "H2", "mean": 0.25, "tensor": [[0.21, 0.03, -0.05], [0.06, 0.4, 0.03], [-0.04, 0.03, 0.15]]}, {"site": "H3", "mean": 0.67, "tensor": [[0.43, 0.26, 0.2], [0.33, 0.8, 0.45], [0.18, 0.41, 0.77]]}, {"site": "H4", "mean": 0.61, "tensor": [[0.37, -0.12, -0.13], [-0.24, 0.93, 0.26], [-0.23, 0.39, 0.51]]}], "infrared_active_frequencies_cm-1": [53, 55, 67, 83, 88, 92, 98, 104, 114, 115, 125, 127, 130, 132, 140, 148, 157, 162, 170, 178, 181, 188, 190, 195, 206, 231, 232, 404, 405, 438, 439, 498, 498, 611, 625, 660, 662, 736, 738, 739, 740, 746, 753, 797, 797, 815, 818, 908, 908, 966, 969, 995, 997, 1014, 1016, 1076, 1076, 1078, 1081, 1113, 1119, 1121, 1133, 1189, 1189, 1208, 1210, 1231, 1233, 1284, 1288, 1312, 1313, 1351, 1352, 1411, 1415, 1500, 1503, 1596, 1597, 1597, 1599, 1638, 1638, 2791, 2796, 3259, 3260, 3419, 3422, 3459, 3493], "permittivity_that_each_adds": [0.08, 0.0, 0.06, 0.08, 0.06, 0.21, 0.04, 0.06, 0.05, 0.1, 0.06, 0.0, 0.0, 0.03, 0.07, 0.02, 0.0, 0.18, 0.03, 0.03, 0.03, 0.01, 0.0, 0.02, 0.05, 0.04, 0.05, 0.0, 0.01, 0.03, 0.0, 0.0, 0.0, 0.04, 0.03, 0.0, 0.0, 0.01, 0.0, 0.01, 0.02, 0.0, 0.03, 0.0, 0.0, 0.01, 0.0, 0.0, 0.0, 0.0, 0.02, 0.0, 0.0, 0.0, 0.01, 0.0, 0.0, 0.0, 0.0, 0.0, 0.0, 0.0, 0.0, 0.0, 0.0, 0.0, 0.0, 0.0, 0.0, 0.0, 0.0, 0.0, 0.01, 0.0, 0.0, 0.0, 0.0, 0.0, 0.0, 0.0, 0.0, 0.0, 0.0, 0.0, 0.0, 0.0, 0.07, 0.0, 0.0, 0.0, 0.0, 0.01, 0.01], "other_optical_frequencies_cm-1": [], "highest_polar_longitudinal_frequency_cm-1": 3509}, "structure": {"cell": {"a": 3.61, "b": 12.369, "c": 7.589, "beta": 94.21}, "sites": [["K", "2a", 0.0134, 0, 0.165], ["C", "2a", 0.2068, 0.7942, 0.8429], ["C", "2a", 0.3597, 0.142, 0.8106], ["C", "2a", 0.3934, 0.7506, 0.0027], ["O", "2a", 0.4762, 0.5459, 0.5735], ["N", "2a", 0.038, 0.3092, 0.4167], ["N", "2a", 0.0788, 0.4017, 0.3354], ["N", "2a", 0.0725, 0.895, 0.8292], ["N", "2a", 0.1398, 0.739, 0.6923], ["N", "2a", 0.3669, 0.2399, 0.738], ["N", "2a", 0.4906, 0.6449, 0.024], ["N", "2a", 0.4778, 0.8116, 0.1445], ["H", "2a", 0.2544, 0.2661, 0.6133], ["H", "2a", 0.2491, 0.0714, 0.7418], ["H", "2a", 0.3308, 0.5062, 0.4805], ["H", "2a", 0.3495, 0.6145, 0.5917]], "relaxed_in": "r²SCAN+rVV10", "starting_structure": "a measured one from the Crystallography Open Database"}, "ground_state": {"method": "r²SCAN+rVV10", "program": "dft", "energy_above_hull_meV_per_atom": 187, "magnetic_order": "none"}, "notes_on_the_results": {"notes": ["Light that passes straight through the layers has indices of 1.482 and 1.638, which differ by 0.156.", "For a field straight across the layers the static permittivity is 4.62. Of the 1.72 that the ions add to the mean permittivity, 0.21 comes from the vibration at 92 cm⁻¹ (kinetic energy 61% N, 19% C and 16% K) and 0.18 from that at 162 cm⁻¹ (46% O and 42% K). The polar vibrations' mean frequency, weighted by what each adds and taken over inverse squares, is 127 cm⁻¹. That leaves out those under 67 cm⁻¹, which together add only 0.08.", "The lowest optical vibration's kinetic energy is 50% N, 26% K, 11% O and 11% C, and the highest one's 92% H."], "on_the_method": {"known_error": "In our tests against measurements, in r²SCAN, electronic permittivities of main-group and closed-shell compounds were typically 4% too high (65 crystals), and static ones under 20 were 4% off (85, mostly measured at room temperature), but no tested crystal was molecular or hydrogen-bonded."}}, "run_times": {"this_property": ["r²SCAN+rVV10 finite-difference Γ-point phonons with their ground state (32 atoms, 30 k-points): 5.0 min on 16 vCPUs (AMD EPYC).", "r²SCAN DFPT permittivity and Born charges with their ground state (32 atoms, 30 k-points, further k-points of its own for the field's response): 17 s on 16 vCPUs (AMD EPYC).", "Together these used 85 vCPU-minutes."]}}